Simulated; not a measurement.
{"formula": "Mg4Sb2O9", "space_group": "P-3c1", "property": "spin–orbit splittings at the band edges", "method": {"name": "r²SCAN with spin–orbit coupling", "program": "dft", "known_error": "In our tests on 11 semiconductors with no atom heavier than tellurium, r²SCAN's split-off energies were typically 5% under the measured ones (in Carrier and Wei, arXiv:cond-mat/0403409), while its gaps are usually too narrow, and its spin splittings have had only one test against measurement (Sakano et al., arXiv:1205.3005)."}, "notes": ["The bands, and so the gap, were made self-consistent with spin–orbit coupling, with no atom moved.", "The crystal has an inversion, which with time reversal keeps every level twofold, so no band's spins are split.", "The remaining notes are on the crystal's structure and ground state.", "The gap in r²SCAN is typically 20 to 30% too narrow, by our tests."], "values": {"r²SCAN_gap_without_the_coupling_eV": 3.73, "r²SCAN_gap_with_the_coupling_eV": 3.74, "valence_top_at": "M", "conduction_bottom_at": "Γ", "valence_spin_splitting_meV": 0, "valence_spin_splitting_coefficient_α_eV_Å": 0, "conduction_spin_splitting_meV": 0, "conduction_spin_splitting_coefficient_α_eV_Å": 0}, "structure": {"cell": {"a": 5.169, "c": 13.962}, "sites": [["Mg", "4d", "1/3", "2/3", 0.0175], ["Mg", "4d", "1/3", "2/3", 0.3131], ["Sb", "4c", 0, 0, 0.1441], ["O", "6f", 0.2864, 0, 0.25], ["O", "12g", 0.0288, 0.3525, 0.9144]], "relaxed_in": "r²SCAN", "starting_structure": "a calculated one from the Alexandria database"}, "ground_state": {"method": "r²SCAN", "program": "dft", "energy_above_hull_meV_per_atom": 0, "magnetic_order": "none"}, "notes_on_the_results": {"notes": ["Without the coupling, neither edge is a threefold level that lies clear of the other bands, so no split-off energy is given."]}, "run_times": {"this_property": ["r²SCAN+SOC single point with band energies (30 atoms, 36 k-points, with a search for the band edges over many further k-points): 20 s on 16 vCPUs (AMD EPYC)."]}}